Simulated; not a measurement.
{"formula": "ScHf4Zr4", "space_group": "I4/mmm", "property": "electric field gradients and quadrupole couplings", "method": {"name": "r²SCAN", "program": "dft", "known_error": "In our tests on 74 crystals, 83 quadrupole couplings of various elements lay typically 10% from the measured ones, and within 25% four times in five, though small ones can be far off."}, "notes": ["The gradients are for atoms at rest. Vzz is the tensor's principal value of largest size. A coupling is the size of eQVzz/h, for the isotope's tabulated quadrupole moment Q (Stone, IAEA, INDC(NDS)-0833, 2021).", "Spin–orbit coupling is left out, which can move the gradients at and beside Hf. In our tests it moved some heavy elements' by next to nothing, and Bi's in Bi₂Se₃ by over half."], "caution": "Some of these results are doubtful; see the notes after them.", "values": {"sites": {"Sc": {"Vzz_1e21_V_per_m2": 1.05, "asymmetry": 0.0, "Vzz_axis": "along c", "isotope": "45Sc", "quadrupole_coupling_size_MHz": 5.6, "highest_NQR_line_MHz": 1.2}, "Hf": {"Vzz_1e21_V_per_m2": 0.29, "asymmetry": 0.83, "isotope": "177Hf", "quadrupole_coupling_size_MHz": 23.5, "highest_NQR_line_MHz": 4.66}, "Zr": {"Vzz_1e21_V_per_m2": -2.01, "asymmetry": 0.55, "isotope": "91Zr", "quadrupole_coupling_size_MHz": 8.57, "highest_NQR_line_MHz": 2.44}}}, "structure": {"cell": {"a": 9.639, "c": 4.464}, "sites": [["Sc", "2a", 0, 0, 0], ["Hf", "8i", 0.3391, 0, 0], ["Zr", "8h", 0.3312, 0.3312, 0]], "relaxed_in": "r²SCAN", "starting_structure": "a calculated one from the Alexandria database"}, "ground_state": {"method": "r²SCAN", "program": "dft", "energy_above_hull_meV_per_atom": 96, "magnetic_order": "none"}, "notes_on_the_results": {"notes": ["At Hf and Zr, a coarser mesh of k-points may change the gradient by up to a quarter, or by 0.04 × 10²¹ V/m² where it is small.", "Where the asymmetry is near 1, Vzz's sign and axis say little."]}, "run_times": {"this_property": ["r²SCAN single point with electric field gradients, 2 runs (9 atoms): 15 s (1,029 k-points) and 29 s (2,187 k-points) on 16 vCPUs (Intel Xeon)."]}}